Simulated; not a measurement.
{"formula": "Y2Co14Ga3", "space_group": "R3m", "property": "magnetic moments under pressure", "method": {"name": "r²SCAN, from cells of slightly less and more volume with the shape and atoms relaxed, at 0 K", "program": "dft", "known_error": "In our tests of r²SCAN on three strongly magnetic metals, the net moment's fall with pressure was within 12% of the measured one in two of them, but three times too small in YFe₂, and in 29 crystals whose d ln m/d ln V was 1 or more, another meta-GGA found no magnetic order in half, and typically differed by a factor of two in the rest."}, "notes": ["The remaining notes are on the crystal's structure and ground state.", "r²SCAN puts the magnetic metals Cr, Fe and Co too low in energy beside many of their compounds, so one that has been made can seem unstable, most of all where that element is among its competing phases.", "r²SCAN can give a metal moments that are too large, or that the real one lacks, and can choose the wrong order."], "structure": {"cell": {"a": 8.403, "c": 12.24}, "sites": [["Y", "3a", 0, 0, 0], ["Y", "3a", 0, 0, 0.3238], ["Co", "3a", 0, 0, 0.5632], ["Co", "3a", 0, 0, 0.7523], ["Co", "9b", 0.1647, 0.8353, 0.4921], ["Co", "9b", 0.173, 0.827, 0.1491], ["Co", "18c", 0.048, 0.3787, 0.3263], ["Ga", "9b", 0.1692, 0.8308, 0.84]], "relaxed_in": "r²SCAN", "starting_structure": "a guess, made by putting other elements into another crystal's structure, and relaxing or resizing it with learned potentials"}, "values": {"log_moment_slope_with_log_volume": 0.7, "hydrostatic_bulk_modulus_GPa": 140}, "ground_state": {"method": "r²SCAN", "program": "dft", "energy_above_hull_meV_per_atom": 40, "magnetic_order": "ferromagnetic"}, "notes_on_the_results": {"notes": ["With 2% less and more volume (steps of 0.02 in ln V), and the shape and atoms relaxed, in the same magnetic order, the pressure changes by +2.89 and −2.70 GPa, which is a bulk modulus of 140 GPa. Each 1% of volume changes a by 0.34% and c by 0.31%.", "The integral of the spin density's size, which is 1.51 μB per atom, changes by −1.50% when squeezed and by +1.29% when stretched, so d ln m/d ln V is 0.70. The net moment changes by −0.370 and +0.292 μB per formula unit."]}, "run_times": {"this_property": ["r²SCAN relaxation in a fixed cell, 5 runs (19 atoms, 400 k-points, spin-polarised): from 2.1 min (3 steps) to 4.4 min (5 steps) on 16 vCPUs (Intel Xeon), summing to 16 min."]}}